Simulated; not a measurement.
{"step": "Ir(CH2CHCH2)(CO)3* → Ir(CH2CCH2)(CO)3* + H*", "covered_by": "NH*, 14 in the cell, or 7.7 a nm²", "face": "Ir(211)", "about": "Part of a network of reactions for the thermal atomic layer deposition of Ir on itself. The slab was cut from the crystal at rev-vdW-DF2's lattice (a = 3.859 Å), and is 8.5 Å thick, with its lowest 50% of atoms held. It has (111) terraces three atoms wide, between (100) steps. In rev-vdW-DF2's tests of this slab with Cl, CO and an adatom, a finer k-mesh than the energies' moved an energy of adsorption by up to 0.008 eV (0.4%), a wider cell (where the site was the same) by 0.009 eV (0.5%), and more held layers by 0.02 eV (1.2%), where the percentages are of those energies' mean size.", "method": "Plane-wave PAW DFT in our DFT code. rev-vdW-DF2 made the structures and vibrations, from starts that learned potentials proposed, and r²SCAN+rVV10, optB88-vdW and RPBE are single points on those structures. optB88-vdW is close kin to rev-vdW-DF2, so their agreement shows little. RPBE has no dispersion, so it binds large fragments too weakly, to the slab and to each other. A star marks what is adsorbed. Energies are electronic, with no zero-point energy unless they say so. PET-MAD ran with D3 dispersion. The slab is Ir120, with its lowest 60 atoms held, in a cell of 1.82 nm² by 27.5 Å, with a dipole correction. Its k-mesh is 2×2 shifted for structures and 2×2 shifted for energies, which are extrapolated from a Gaussian smearing of 0.2 eV. Each energy had a search for lower electronic states. rev-vdW-DF2's also tested for a magnet, and the other methods have spin only where it found one. In a bond or a structure the slab's atoms are marked (s) and the layer's (l), and z is from the slab's highest atom under the layer alone. Atoms count as bonded within 1.22 times the sum of their covalent radii plus 0.1 Å, and hollows of different stacking aren't told apart. Wavenumbers are with the slab held still, so by the reduced mass the stretch of a bond to one of its atoms is too low, by up to about half where that atom is much the lighter. The layer is held still too, so the stretch of a heavy atom's bond to one of its light atoms can be several times too low. The layer's copies are spectators, and whatever the equation names is added to them. Every structure has that same count, which stay whole on the slab but are arranged anew, and its energy is taken against the layer alone, as its own search arranged it, which needn't be the lowest way. What is added can squeeze the spectators into the rest of a small cell, which can cost more than on a wide face at this coverage. Only a metal atom that is added, bare or in a complex, may bond to spectators, and not if one of its ligands is their like. Any other bond to one counts as another species, and so as another step. Whether such a layer would form, or last at a process's temperature, isn't tested here. Each reactant and product is at its lowest found, in a cell of its own with the whole layer. But Ir(CH2CHCH2)(CO)3* was sought by landing the free molecule, so a lower form may lie behind a barrier. A path may pass through such a form, and the values still count from the given one.", "the_layer_alone_in_rev-vdW-DF2": {"copies_by_their_bonds": {"N to 2 Ir": 7, "N to 3 Ir": 7}}, "search": "The learned potential PET-MAD began 18 scans and 40 guesses with the bonds half made, tried tops in 80 further arrangements of the spectators, and refined the lowest. Another search began from a low pose of Ir(CH2CHCH2)(CO)3* that DFT had relaxed, and DFT also tried pulling that apart. DFT tried only the lowest few paths, and a lower one may exist. Moves between sites, of the spectators too, are taken to be faster than the step.", "known_errors": ["Against 15 barriers of small molecules on Ru, Rh, Ir and NiAl, derived from measurements (three are those of functionals that match molecular beams, one of them RPBE), the mean absolute error was 0.41 eV (46% of the mean size) in rev-vdW-DF2, 0.50 (55%) in r²SCAN+rVV10, 0.35 (39%) in optB88-vdW and 0.16 (18%) in RPBE. On average rev-vdW-DF2 put the 7 from the gas 0.56 eV (77%) too low, the 5 splittings on the surface 0.29 eV (31%) too low and the 3 recombinations 0.28 eV (22%) too high. In rev-vdW-DF2, 29 differences between them of over 0.2 eV (0.87 on average) were 58% off, and 86% had the right sign. So rev-vdW-DF2 missed our pass mark (0.2 eV and 25%, with differences under 50% off and 85% right in sign). RPBE met it. Trends between faces are barely tested. No measured case had a halogen, a precursor or a large ligand, or was on Mo or a silicide.", "In all 26 whole reactions that were checked against tabulated enthalpies (of metal halides, carbonyls and RuO₄), all four methods put the way from the gaseous precursor to the film too far uphill, by a mean 1.6 to 1.9 eV a molecule (47% to 57% of the mean size). Their spread doesn't show this error, and how it's shared among the steps is unknown.", "That check is of clean faces. Among spectators only two values were checked, water's binding among O on Ru and CO's barrier to burning among O on Rh (with 0.44 of a layer, against the measured 0.5), and the mean absolute error was 0.18 eV (20% of the mean size) in rev-vdW-DF2, 0.33 (37%) in r²SCAN+rVV10, 0.18 (21%) in optB88-vdW and 0.27 (30%) in RPBE. These are too few for a pass.", "A lower arrangement may exist. A fragment that is no step's reactant has seldom had such a start.", "Of 161 random states and tops on covered faces, a search twice as long from another seed found one lower by over 0.1 eV for 29 (18%), by 1.12 eV at most, and only a higher one for 25. It found one for 1 of the 2 that had none.", "In 14 random cases with no spin in the narrower cells, VASP's r²SCAN+rVV10 gave the saddles' heights over their two ends within 0.008 eV of this program's on average (1.0% of their mean size), and 0.04 eV at worst."], "outcome": "The top is a saddle that was converged on DFT's forces, with a negative curvature along its mode. DFT relaxations from its two sides gave the structures before and after it. Those could stop at 0.05 eV/Å, so either may be a shelf and no true minimum.", "top_above_the_reactants_eV": {"covered": {"rev-vdW-DF2": 0.59, "r²SCAN+rVV10": 0.54, "optB88-vdW": 0.6, "RPBE": 0.42, "range": "0.18 eV, 33% of their mean size (0.06 eV without RPBE)"}, "clean": {"rev-vdW-DF2": 0.62, "r²SCAN+rVV10": 0.58, "optB88-vdW": 0.64, "RPBE": 0.53}}, "top_above_the_free_molecule_eV": {"covered": {"rev-vdW-DF2": -2.49, "r²SCAN+rVV10": -3.26, "optB88-vdW": -2.37, "RPBE": 0.23, "range": "3.49 eV, 167% of their mean size (0.89 eV without RPBE)", "signs": "differ, but only by RPBE's"}, "clean": {"rev-vdW-DF2": -3.94, "r²SCAN+rVV10": -4.69, "optB88-vdW": -3.78, "RPBE": -1.67}}, "rise_of_the_top_from_the_clean_face_eV": {"rev-vdW-DF2": 1.45, "r²SCAN+rVV10": 1.44, "optB88-vdW": 1.41, "RPBE": 1.91, "range": "0.50 eV, 32% of their mean size (0.04 eV without RPBE)", "signs": "agree"}, "entrance": "PET-MAD pressed the molecule through the layer onto the slab and lifted it off in several ways, and DFT relaxed only the highest point of the lowest one or two, with the height of its centre held and springs that keep its bonds from stretching far, which can raise it. A point whose layer then moved by over 0.8 Å is passed over, so the easiest way in may be lower. It lay 4.7 Å from the slab, and at -0.18 eV against the free molecule in rev-vdW-DF2. So no clear barrier over the gas was seen, but the potential may hide one further in. The layer moved by up to 0.5 Å in that relaxation, so a point further in may lie higher.", "rates": {"about": "By transition-state theory, at kT/h over the highest in free energy of the top and the two sides, with no tunnelling, diffusion or count of equivalent paths. Where two fragments meet, a constant is per site, and is to be multiplied by both coverages. The adsorbate's atoms vibrate harmonically on a rigid slab, with imaginary modes and those under 50 cm⁻¹ raised to that, which understates the entropy of what is loosely bound. They leave out the layer's own vibrations and the entropy of its arrangements. The products apart have no energy here, so no rise to them is counted.", "°C": [200, 300, 400], "forward": {"rev-vdW-DF2_zero_point_change_to_the_top_eV": -0.13, "rev-vdW-DF2_prefactor_over_the_top_at_300_°C_per_s": "8.9e+12", "log10_rate_constant_per_s": {"rev-vdW-DF2": [8.0, 8.9, 9.5], "r²SCAN+rVV10": [8.5, 9.3, 9.9], "optB88-vdW": [8.0, 8.9, 9.5], "RPBE": [9.9, 10.4, 10.9], "range": [1.9, 1.5, 1.4], "range_without_RPBE": [0.5, 0.4, 0.4]}}, "from_the_gas": {"about": "Of an ideal gas that is trapped at every collision, and then either leaves or takes this step, on 15 sites a nm². It assumes a free way to where the path begins, which may be a ready hole in the layer, so the real chance may be orders of magnitude lower.", "collisions_per_site_and_s_at_10_Pa": [4500.0, 4100.0, 3800.0], "log10_chance_per_collision_if_the_way_in_is_free": {"rev-vdW-DF2": [0.0, 0.0, 0.0], "r²SCAN+rVV10": [0.0, 0.0, 0.0], "optB88-vdW": [0.0, 0.0, 0.0], "RPBE": [-9.4, -9.1, -8.8], "range": [9.4, 9.1, 8.8], "range_without_RPBE": [0.0, 0.0, 0.0]}}}, "in_rev-vdW-DF2": {"apart": {"Ir(CH2CHCH2)(CO)3*": "Ir to 3 Ir; C to 1 Ir (×5)"}, "along_the_path": {"before": {"eV_against_the_top_on_the_structures_mesh": -0.21, "parting_C5–H6_Å": 1.12, "bonded": "Ir to 3 Ir; C to 1 Ir (×4)"}, "top": {"eV_against_the_top_on_the_structures_mesh": 0.0, "parting_C5–H6_Å": 1.51, "bonded": "Ir to 3 Ir; C to 1 Ir (×3); C to 2 Ir; H to 1 Ir"}, "after": {"eV_against_the_top_on_the_structures_mesh": -0.24, "parting_C5–H6_Å": 2.29, "bonded": "Ir to 3 Ir; C to 1 Ir (×3); C to 2 Ir; H to 1 Ir"}}, "at_the_top": {"bonds_to_the_slab_Å": {"Ir1–Ir(s)": [2.73, 2.75, 2.9], "C2–Ir(s)": [2.14], "C5–Ir(s)": [2.17, 2.2], "H6–Ir(s)": [1.65], "C10–Ir(s)": [1.95], "C12–Ir(s)": [1.99]}, "own_bonds_Å": {"C2–C5": 1.44, "Ir1–C7": 2.15, "C5–C7": 1.47, "Ir1–C10": 2.17, "C10–O11": 1.19, "Ir1–C12": 2.02, "C12–O13": 1.2, "Ir1–C14": 1.86, "C14–O15": 1.16}, "bader_charge_e": -0.71, "bader_charges_e": {"Ir1": 0.46, "C2": -0.1, "C5": -0.2, "C7": -0.09, "C10": 0.8, "O11": -1.12, "C12": 0.79, "O13": -1.14, "C14": 0.93, "O15": -1.12}, "work_function_eV": {"the_layer_alone": 3.64, "with_it": 4.15}, "wavenumbers_cm-1": "674i 44 63 69 86 114 120 123 178 225 262 268 291 352 403 408 421 441 451 457 471 504 509 550 570 586 687 760 782 920 935 986 1037 1136 1264 1420 1432 1696 1758 1930 1971 2966 2987 3034 3079", "to_the_nearest_spectators_Å": ["H6–H(l) 2.11", "O13–H(l) 2.26", "H8–H(l) 2.27"], "structure_Å": "Ir1 0.00 0.00 1.70; C2 3.39 0.24 1.46; H3 3.26 1.00 2.23; H4 4.41 0.17 1.07; C5 2.56 -0.93 1.55; H6 3.47 -2.11 1.29; C7 1.60 -1.06 2.66; H8 1.27 -2.07 2.89; H9 1.93 -0.54 3.57; C10 -1.38 1.55 1.07; O11 -2.08 2.24 1.73; C12 -0.68 -1.81 1.12; O13 -1.13 -2.68 1.81; C14 -0.86 0.10 3.34; O15 -1.41 0.18 4.36; Ir(s) -0.06 -1.55 -0.75; Ir(s) -0.61 1.22 -0.69; Ir(s) 1.98 0.34 -0.15; Ir(s) 2.54 -2.42 -0.03; H(l) 5.54 -1.76 1.05; H(l) -3.34 -2.23 2.03; H(l) 1.32 -4.07 1.82"}}, "doubts": ["Some of these results are doubtful; see the notes after them."], "notes_on_the_results": {"doubts": ["In rev-vdW-DF2 2 of 7 starts of Ir(CH2CHCH2)(CO)3* didn't stay as they were. The lowest of those became Ir(CH2CHCH2)(CO)2* + CO*, 0.10 eV above the given state, which may be short-lived.", "On PET-MAD 8 of 56 starts of Ir(CH2CHCH2)(CO)3* broke up, so it may split where it reaches the slab, as most of those starts put it in a ready hole in the layer. Its state is only the lowest that stayed whole.", "In rev-vdW-DF2 2 of 6 starts of Ir(CH2CHCH2)(CO)3* on the clean face didn't stay as they were. The lowest of those became Ir(CH2CHCH2)(CO)* + 2 CO*, 1.50 eV below the given state, which may be short-lived.", "On PET-MAD 45 of 112 starts of Ir(CH2CHCH2)(CO)3* on the clean face broke up, so it may split as it lands. Its state is only the lowest that stayed whole."]}, "run_times": ["a search for a fragment's layers with the learned potential PET-MAD (200 atoms): 4,865 s on 16 vCPUs (AMD EPYC).", "anneals by molecular dynamics, and relaxations with a learned potential, and not DFT (148 atoms): 34 s on one shared H100.", "relaxations with a learned potential, and not DFT (148 atoms): 1 s on one shared H100.", "rev-vdW-DF2 relaxation of a slab in our DFT code, 4 runs (148 atoms): 391 to 1,111 s each on 16 vCPUs (AMD EPYC, Intel Xeon).", "rev-vdW-DF2 single point on a slab in our DFT code, with a search for lower electronic states, 4 runs (148 to 163 atoms): 205 to 693 s each on 16 vCPUs (AMD EPYC, Intel Xeon).", "a search for a fragment's poses with the learned potential PET-MAD (135 atoms): 3,996 s on 16 vCPUs (Intel Xeon).", "a search for a step's saddles with the learned potential PET-MAD, 3 runs (135 to 163 atoms): 2,088 to 3,321 s each on 16 vCPUs (AMD EPYC).", "a search for a fragment's poses among spectators with the learned potential PET-MAD (163 atoms): 2,170 s on 16 vCPUs (AMD EPYC).", "rev-vdW-DF2 search for a saddle and its ends in our DFT code, with the learned potential PET-MAD choosing the steps, 3 runs (163 atoms): 1,863 to 3,172 s each on 16 vCPUs (AMD EPYC, Intel Xeon).", "r²SCAN+rVV10 single point on a slab in our DFT code, with a search for lower electronic states, 2 runs (148 to 163 atoms): 312 to 653 s each on 16 vCPUs (AMD EPYC, Intel Xeon).", "optB88-vdW single point on a slab in our DFT code, with a search for lower electronic states, 2 runs (148 to 163 atoms): 103 to 158 s each on 16 vCPUs (AMD EPYC, Intel Xeon).", "RPBE single point on a slab in our DFT code, with a search for lower electronic states, 2 runs (148 to 163 atoms): 74 to 86 s each on 16 vCPUs (AMD EPYC).", "rev-vdW-DF2 force constants of an adsorbate by finite differences in our DFT code, 3 runs (163 atoms): 1,734 to 4,488 s each on 16 vCPUs (AMD EPYC, Intel Xeon)."]}